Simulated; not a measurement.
{"formula": "Cr2FeB2", "space_group": "Cmmm", "property": "relaxed structure and formation energy", "method": {"name": "r²SCAN", "program": "dft", "known_error": "On magnetic metals in our tests, it missed measured formation enthalpies by 0.08 eV per atom and volumes by 2% on average. Its competing phases and elements may have used any of our builds. Put on one zero, their energies agreed within 0.13 meV per atom in nine of ten, but about one magnetic run in fifty ended in another state."}, "notes": ["A learned potential took the relaxation's first steps, and DFT finished it. No distortion of lower symmetry was looked for, except any that an order of spins or orbitals brings, so the crystal may be unstable against one.", "The hull is built from a list of measured and predicted phases of these elements, in the same method. Most of those were relaxed by a learned potential and then loosely by DFT, which in a few left the potential's cell as it was.", "In our tests the cohesive energies of 22 transition metals missed by 0.4 eV per atom on average, and a compound carries its elements' errors in proportion.", "The states at the Fermi level are averaged over about 0.1 eV.", "The formation energy is relative to antiferromagnetic bcc Cr, ferromagnetic bcc Fe and α-rhombohedral B.", "r²SCAN puts the magnetic metals Cr, Fe and Co too low in energy beside many of their compounds, so one that has been made can seem unstable, most of all where that element is among its competing phases. In our tests, the formation energies of CoSb, Co₂P, Zr₂Co, HfCo₂, FeGe, FeSi and Cr₃Si lay about 0.1 to 0.2 eV per atom above measured ones, but those of Pt's alloys with Cr or Fe (CrPt₃, FePt, FePt₃ and Fe₃Pt) lay about as far below.", "r²SCAN can give a metal moments that are too large, or that the real one lacks, and can choose the wrong order."], "caution": "Some of these results are doubtful; see the notes after them.", "structure": {"cell": {"a": 2.887, "b": 10.734, "c": 2.904}, "sites": [["Cr", "4i", 0, 0.1434, 0], ["Fe", "2c", 0.5, 0, 0.5], ["B", "4j", 0, 0.2962, 0.5]], "relaxed_in": "r²SCAN", "before_relaxation": {"source": "a calculated one from the Open Quantum Materials Database", "space_group": "Cmmm", "cell": {"a": 2.909, "b": 10.585, "c": 2.924}, "sites": [["Cr", "4i", 0, 0.141, 0], ["Fe", "2c", 0.5, 0, 0.5], ["B", "4j", 0, 0.2966, 0.5]]}}, "values": {"formation_energy_eV_per_atom": -0.277, "energy_above_hull_meV_per_atom": 62, "cohesive_energy_eV_per_atom": 5.08, "band_gap_eV": 0.0, "states_at_fermi_level_per_eV_per_atom": 0.64, "unenhanced_sommerfeld_coefficient_mJ_per_K2_per_mol_of_atoms": 1.51, "density_g_per_cm3": 6.7, "volume_Å3_per_atom": 9.0, "magnetic_order": "antiferromagnetic", "kind_of_order_is_decided_in_this_method": true, "net_moment_μB_per_formula_unit": 0.0, "dimensions_of_bonding": 3, "is_polar": false, "nearest_neighbours_Å": {"B–B": 1.75, "Cr–B": 2.15, "Fe–B": 2.19}, "neighbours": {"Cr": "6 B (4 at 2.15 and 2 at 2.19 Å), 4 Fe at 2.56 Å and 7 Cr at 2.71 to 3.08 Å", "Fe": "2 B at 2.19 Å (180° apart), 8 Cr at 2.56 Å and 4 Fe (2 at 2.89 and 2 at 2.90 Å)", "B": "2 B at 1.75 Å (111° apart), 6 Cr (4 at 2.15 and 2 at 2.19 Å) and 1 Fe at 2.19 Å"}, "lowest_mixture_of_other_formulas": [{"formula": "CrB", "space_group": "I4_1/amd", "share_of_atoms": 0.8, "formation_energy_eV_per_atom": -0.424, "structure_is_from": "the Materials Project"}, {"formula": "Fe", "share_of_atoms": 0.2}], "energy_above_that_mixture_meV_per_atom": 62}, "notes_on_the_results": {"notes": ["Another structure of this formula, one built by analogy with a form of Mo₂FeB₂, in space group P4/mbm, lies 36 meV per atom below the crystal. That structure has a formation energy of −0.313 eV per atom and 8.8 Å³ per atom, and is listed with 10 atoms in its primitive cell. On its own mesh of k-points, that structure's gap is zero in r²SCAN."]}, "run_times": {"relaxation_and_ground_state": ["The learned potential PET-OMat, first guess at the structure, which DFT may not use (5 atoms): 7 s on 4 vCPUs (AMD EPYC).", "r²SCAN single point, 18 runs: from 10 s (5 atoms, 216 k-points, spin-polarised) to 43 s (10 atoms, 486 k-points, spin-polarised, light settings) on 4 vCPUs (Intel Xeon), summing to 7.3 min.", "r²SCAN single point, 11 runs (10 atoms, spin-polarised): from 4 s (540 k-points, light settings) to 50 s (1,152 k-points) on 16 vCPUs, summing to 2.4 min.", "r²SCAN relaxation, 4 runs (spin-polarised): from 5 s (5 atoms, 972 k-points, 7 steps) to 36 s (10 atoms, 400 k-points, 9 steps) on 16 vCPUs, summing to 59 s.", "r²SCAN single point with band energies (10 atoms, 1,008 k-points, bands at 632 k-points, spin-polarised): 15 s on 16 vCPUs (AMD EPYC).", "Together these used 87 vCPU-minutes."]}}